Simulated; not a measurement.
{"formula": "KFe2I8", "space_group": "C2/m", "property": "effective masses", "method": {"name": "r²SCAN+U+rVV10 without spin–orbit coupling or phonons, as the bare bands' conductivity masses, averaged over each edge's carriers at 300 K", "program": "The DFT code and BoltzTraP2 26.3.1"}, "notes": ["A carrier's mass is the harmonic mean over directions.", "The distance to the next band is the least at one k-point, among the states within 0.1 eV of the edge.", "Spin–orbit coupling on its heavy atoms can change the masses markedly.", "The moments are held in their order, which a real crystal may have lost at 300 K. Another order, even of nearly the same energy, can halve or double a heavy mass.", "Values are capped at 50 mₑ. A heavier mass is only rough, and the interpolation's noise can make it far too light.", "These masses can depend strongly on the U, and with the same U two codes differed by a quarter in one of our tests. Real carriers in such a crystal may hop as small polarons, which are left out.", "The remaining notes are on the crystal's structure and ground state.", "In our tests on five chlorides and bromides, the gap in r²SCAN with a U was up to 1.5 eV too narrow.", "With spin–orbit coupling a gap in r²SCAN+U+rVV10 is usually too narrow, so it needn't be nearer the real one than the gap without.", "r²SCAN+U+rVV10 can choose the wrong magnetic order, or give one to a crystal that really has none."], "caution": "Some of these results are doubtful; see the notes after them.", "values": {"electron_mass_mₑ": 7.3, "electron_masses_by_direction_mₑ": {"at 23° from [101]": 2.6, "at 12° from [10−1]": 49, "along b": "over 50"}, "electron_mass_within_layers_mₑ": 4.9, "electron_density_of_states_mass_mₑ": 6.9, "effective_density_of_conduction_states_at_300_K_per_cm3": 4.6e+20, "distance_to_the_next_conduction_band_of_its_spin_eV": 0.38, "hole_mass_mₑ": 4.1, "hole_masses_by_direction_mₑ": {"along b": 2.4, "at 30° from [101]": 4.2, "at 5° from [10−1]": 13}, "hole_mass_within_layers_mₑ": 6.4, "hole_density_of_states_mass_mₑ": 7.1, "effective_density_of_valence_states_at_300_K_per_cm3": 4.8e+20, "distance_to_the_next_valence_band_of_its_spin_eV": 0.0}, "structure": {"cell": {"a": 12.85, "b": 11.852, "c": 6.71, "beta": 100.15}, "sites": [["K", "2a", 0, 0, 0], ["Fe", "4i", 0.2312, 0, 0.6409], ["I", "4i", 0.2562, 0, 0.2742], ["I", "4i", 0.4342, 0, 0.7793], ["I", "8j", 0.1409, 0.179, 0.7291]], "relaxed_in": "r²SCAN+U+rVV10 (U = 2.5 eV on Fe)", "starting_structure": "a calculated one from the Alexandria database"}, "ground_state": {"method": "r²SCAN+U+rVV10", "program": "dft", "energy_above_hull_meV_per_atom": 142, "magnetic_order": "antiferromagnetic"}, "notes_on_the_results": {"notes": ["Electrons: 2.59 mₑ at 23° from [101], 48.7 at 12° from [10−1] and 290 along b, with a harmonic mean of 7.30. Within the layers the mass runs from 2.59 mₑ at 23° from [101] to 48.7 at 12° from [10−1], with a harmonic mean of 4.91. Their density-of-states mass, with all bands and valleys, is 6.95 mₑ. At the edge's own wavevector, the next band of its spin lies 0.49 eV higher. Among the states within 0.1 eV of the edge, that vertical distance falls to about 0.38 eV.", "The magnetic cell is twice as large as the crystal's primitive cell. That folds the bands, so the next band can be the same one, brought from another wavevector.", "The remaining notes are on the crystal's structure and ground state.", "The ground state's band edges weren't searched for again with spin–orbit coupling, so its gap with that may be too wide."], "on_the_method": {"known_error": "We have no test on magnets or on bands as narrow as its electrons' and holes', whose masses depend strongly on the functional and the U, and whose real carriers often hop as small polarons."}}, "run_times": {"this_property": ["r²SCAN+U+rVV10 single point with band energies, 5 runs (22 atoms, 48 k-points, spin-polarised): from 48 s (bands at 20 k-points) to 7.4 min (bands at 268 k-points) on 16 vCPUs, summing to 20 min.", "BoltzTraP2, band interpolation and Boltzmann transport (22 atoms, 22 bands, 406 irreducible k-points): 5 s on 4 vCPUs (AMD EPYC).", "Together these used 5.5 vCPU-hours."]}}